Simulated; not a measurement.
{"series": "Loss of a proton from M(IV) with 1 × malonate, at a net charge of +2", "what_changes": "the element M", "about": "These values are gathered from the members' own records, and the series may have further members that aren't given here. A pair of members is compared in the methods that have both. The methods disagree on it if two put it in opposite orders, each by more than any stated margin, and it's otherwise too close to tell if one is within that margin. Signs are counted likewise. A percentage is null where the mean size is within the margin. Agreement between methods doesn't show that they're right.", "quantities": [{"quantity": "pKa, with 12 outer waters", "methods_and_checks": ["Single points in def2-TZVPD and SMD water, with any CCSD(T) in a local approximation (DLPNO) and near its basis limit, on B3LYP-D4's structures and vibrations of the lowest forms that a learned potential proposed, at 25 °C. Any CCSD(T) has ωB97M-V's outer waters. All methods share their arrangements, which scatter by about 6 kJ/mol a solute, so small differences between members may be chance. Against 183 pKa values of complexes and oxoacids that were measured, or follow from measured constants, ωB97M-V's values with 12 outer waters were 1.6 powers of ten off on average (26% of their mean size), with a mean error of −0.3. The other methods' average misses were: PBE0-D3(BJ) 2.2, r²SCAN-D4 2.6, CCSD(T) 2.1 (on 81). Between like-charged cases that differ only in the ion or the ligand, the 1548 changes were off by 55% of their measured mean size, and 90% of the 1221 of a power of ten or more had the right sign. Within one oxidation state, the 563 changes were off by 80% of their measured mean size, and 85% of the 362 of a power of ten or more had the right sign. The check of ωB97M-V, whose marks were 2 powers of ten, 50% and 85%, was missed. ", {"for": ["Ti"], "about": "The local approximation can err more for a metal's oxo ions than for other species. On seven such reactions it was within 0.04 eV of canonical CCSD(T) for four, and off by 1.0, 2.2 and 2.3 powers of ten for the rest, the last being for HMnO₄'s pKa with no outer waters, which it puts at −2.0 against the canonical −4.3 (about 50% off)."}], "members": [{"member": "Ti", "note": "[TiO(C₃H₄O₄)(H₂O)₄]²⁺ ⇌ [TiO(C₃H₃O₄)(H₂O)₃]⁺ + H₂O + H⁺.", "ωB97M-V": -3.6, "PBE0-D3(BJ)": -5.6, "r²SCAN-D4": -6.2, "CCSD(T)": -3.9}, {"member": "Zr", "note": "[Zr(C₃H₃O₄)(OH)(H₂O)₄]²⁺ ⇌ [Zr(C₃H₂O₄)(OH)(H₂O)₄]⁺ + H⁺.", "ωB97M-V": -0.8, "PBE0-D3(BJ)": -1.2, "r²SCAN-D4": -1.9, "CCSD(T)": -1.5}, {"member": "Ce", "note": "[Ce(C₃H₃O₄)(OH)(H₂O)₆]²⁺ ⇌ [Ce(C₃H₂O₄)(OH)(H₂O)₄]⁺ + 2 H₂O + H⁺.", "ωB97M-V": 3.1, "PBE0-D3(BJ)": -1.3, "r²SCAN-D4": 0.3}, {"member": "Hf", "note": "[Hf(C₃H₂O₄)(H₂O)₆]²⁺ ⇌ [Hf(C₃H₂O₄)(OH)(H₂O)₅]⁺ + H⁺.", "ωB97M-V": 3.1, "PBE0-D3(BJ)": 2.8, "r²SCAN-D4": 1.4}], "agreement": {"margin": 0.5, "all methods": {"on_each_member's_sign": {"agree": 3, "disagree": 1}, "on_each_pair's_order": {"agree": 4, "disagree": 0, "too_close_to_tell": 2}}, "PBE0-D3(BJ) against ωB97M-V": {"on_each_member's_sign": {"agree": 3, "disagree": 1}, "on_each_pair's_order": {"agree": 4, "disagree": 0, "too_close_to_tell": 2}, "mean_difference": -1.77, "mean_absolute_difference_as_percent_of_the_mean_size": 67.0, "mean_absolute_difference_in_changes_between_members_as_percent_of_their_mean_size": 57.9}, "r²SCAN-D4 against ωB97M-V": {"on_each_member's_sign": {"agree": 3, "disagree": 0, "too_close_to_tell": 1}, "on_each_pair's_order": {"agree": 5, "disagree": 0, "too_close_to_tell": 1}, "mean_difference": -2.05, "mean_absolute_difference_as_percent_of_the_mean_size": 77.4, "mean_absolute_difference_in_changes_between_members_as_percent_of_their_mean_size": 25.0}, "CCSD(T) against ωB97M-V": {"on_each_member's_sign": {"agree": 2, "disagree": 0}, "on_each_pair's_order": {"agree": 1, "disagree": 0}, "mean_difference": -0.5, "mean_absolute_difference_as_percent_of_the_mean_size": 22.7, "mean_absolute_difference_in_changes_between_members_as_percent_of_their_mean_size": 14.3}}}, {"quantity": "pKa, with no outer waters", "methods_and_checks": ["Single points in def2-TZVPD and SMD water, with any CCSD(T) in a local approximation (DLPNO) and near its basis limit, on B3LYP-D4's structures and vibrations of the lowest forms that a learned potential proposed, at 25 °C. Each species' form was chosen by ωB97M-V, allowing for outer waters, and so needn't be its lowest without them, or in another method. Against 184 pKa values of complexes and oxoacids that were measured, or follow from measured constants, ωB97M-V's values with no outer waters were 3.7 powers of ten off on average (61% of their mean size), with a mean error of −1.6. The other methods' average misses were: PBE0-D3(BJ) 3.7, r²SCAN-D4 3.6, LC-ωPBE-D3(BJ) 3.8, CCSD(T) 4.3 (on 98). Between like-charged cases that differ only in the ion or the ligand, the 1583 changes were off by 91% of their measured mean size, and 87% of the 1256 of a power of ten or more had the right sign. Within one oxidation state, the 564 changes were off by 118% of their measured mean size, and 85% of the 363 of a power of ten or more had the right sign. The check of ωB97M-V, whose marks were 2 powers of ten, 50% and 85%, was missed. ", {"for": ["Ti"], "about": "The local approximation can err more for a metal's oxo ions than for other species. On seven such reactions it was within 0.04 eV of canonical CCSD(T) for four, and off by 1.0, 2.2 and 2.3 powers of ten for the rest, the last being for HMnO₄'s pKa with no outer waters, which it puts at −2.0 against the canonical −4.3 (about 50% off)."}], "members": [{"member": "Ti", "note": "[TiO(C₃H₄O₄)(H₂O)₄]²⁺ ⇌ [TiO(C₃H₃O₄)(H₂O)₃]⁺ + H₂O + H⁺.", "ωB97M-V": -9.2, "PBE0-D3(BJ)": -7.0, "r²SCAN-D4": -8.1, "LC-ωPBE-D3(BJ)": -6.9, "CCSD(T)": -7.9}, {"member": "Zr", "note": "[Zr(C₃H₃O₄)(OH)(H₂O)₄]²⁺ ⇌ [Zr(C₃H₂O₄)(OH)(H₂O)₄]⁺ + H⁺.", "ωB97M-V": -6.0, "PBE0-D3(BJ)": -3.8, "r²SCAN-D4": -4.8, "LC-ωPBE-D3(BJ)": -3.3, "CCSD(T)": -5.0}, {"member": "Ce", "note": "[Ce(C₃H₃O₄)(OH)(H₂O)₆]²⁺ ⇌ [Ce(C₃H₂O₄)(OH)(H₂O)₄]⁺ + 2 H₂O + H⁺.", "ωB97M-V": -3.4, "PBE0-D3(BJ)": -2.2, "r²SCAN-D4": -1.9, "LC-ωPBE-D3(BJ)": -2.7}, {"member": "Hf", "note": "[Hf(C₃H₂O₄)(H₂O)₆]²⁺ ⇌ [Hf(C₃H₂O₄)(OH)(H₂O)₅]⁺ + H⁺.", "ωB97M-V": -1.7, "PBE0-D3(BJ)": 0.9, "r²SCAN-D4": -0.3, "LC-ωPBE-D3(BJ)": 1.2}], "agreement": {"margin": 0.5, "all methods": {"on_each_member's_sign": {"agree": 3, "disagree": 1}, "on_each_pair's_order": {"agree": 6, "disagree": 0}}, "PBE0-D3(BJ) against ωB97M-V": {"on_each_member's_sign": {"agree": 3, "disagree": 1}, "on_each_pair's_order": {"agree": 6, "disagree": 0}, "mean_difference": 2.05, "mean_absolute_difference_as_percent_of_the_mean_size": 40.4, "mean_absolute_difference_in_changes_between_members_as_percent_of_their_mean_size": 16.7}, "r²SCAN-D4 against ωB97M-V": {"on_each_member's_sign": {"agree": 3, "disagree": 0, "too_close_to_tell": 1}, "on_each_pair's_order": {"agree": 6, "disagree": 0}, "mean_difference": 1.3, "mean_absolute_difference_as_percent_of_the_mean_size": 25.6, "mean_absolute_difference_in_changes_between_members_as_percent_of_their_mean_size": 5.6}, "LC-ωPBE-D3(BJ) against ωB97M-V": {"on_each_member's_sign": {"agree": 3, "disagree": 1}, "on_each_pair's_order": {"agree": 6, "disagree": 0}, "mean_difference": 2.15, "mean_absolute_difference_as_percent_of_the_mean_size": 42.4, "mean_absolute_difference_in_changes_between_members_as_percent_of_their_mean_size": 27.9}, "CCSD(T) against ωB97M-V": {"on_each_member's_sign": {"agree": 2, "disagree": 0}, "on_each_pair's_order": {"agree": 1, "disagree": 0}, "mean_difference": 1.15, "mean_absolute_difference_as_percent_of_the_mean_size": 15.1, "mean_absolute_difference_in_changes_between_members_as_percent_of_their_mean_size": 9.4}}}]}